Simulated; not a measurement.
{"formula": "InGa2N3", "space_group": "Cc", "property": "relaxed structure and formation energy", "method": {"name": "r²SCAN", "program": "dft", "known_error": "On compounds other than oxides and halides in our tests, it missed measured formation enthalpies by 0.06 eV per atom and volumes by 1.6% on average. Its competing phases and elements may have used any of our builds. Put on one zero, their energies agreed within 0.13 meV per atom in nine of ten, but about one magnetic run in fifty ended in another state."}, "notes": ["A learned potential took the relaxation's first steps, and DFT finished it. No distortion of lower symmetry was looked for, except any that an order of spins or orbitals brings, so the crystal may be unstable against one.", "The hull is built from a list of measured and predicted phases of these elements, in the same method. Most of those were relaxed by a learned potential and then loosely by DFT, which in a few left the potential's cell as it was.", "A label such as Ga1 counts that element's sites, in the structure's order.", "The formation energy is relative to tetragonal In, α-Ga and N₂ molecules.", "The gap in r²SCAN is typically 20 to 30% too narrow, by our tests."], "structure": {"cell": {"a": 5.701, "b": 9.916, "c": 5.679, "beta": 109.04}, "sites": [["In", "4a", 0, 0.0869, 0], ["Ga", "4a", 0.0009, 0.4173, 0.9982], ["Ga", "4a", 0.4985, 0.2455, 0.9978], ["N", "4a", 0.359, 0.4033, 0.1035], ["N", "4a", 0.3635, 0.2354, 0.6303], ["N", "4a", 0.3991, 0.0815, 0.1325]], "relaxed_in": "r²SCAN", "before_relaxation": {"source": "a calculated one from the Alexandria database", "space_group": "Cc", "cell": {"a": 5.762, "b": 10.018, "c": 5.742, "beta": 109.07}, "sites": [["In", "4a", 0, 0.0869, 0], ["Ga", "4a", 0.001, 0.4173, 0.9987], ["Ga", "4a", 0.4984, 0.2456, 0.9983], ["N", "4a", 0.359, 0.4035, 0.1039], ["N", "4a", 0.3637, 0.2356, 0.6307], ["N", "4a", 0.399, 0.0816, 0.133]]}}, "values": {"formation_energy_eV_per_atom": -0.431, "energy_above_hull_meV_per_atom": 37, "cohesive_energy_eV_per_atom": 4.17, "band_gap_eV": 1.16, "gap_is_direct": true, "least_direct_gap_eV": 1.16, "density_g_per_cm3": 6.49, "volume_Å3_per_atom": 12.64, "magnetic_order": "none", "dimensions_of_bonding": 3, "is_polar": true, "nearest_neighbours_Å": {"Ga–N": 1.94, "In–N": 2.13}, "neighbours": {"In": "4 N (1 at 2.13 and 3 at 2.15 Å) [InN₄ tetrahedron, angles 106 to 113°]", "Ga1": "4 N (1 at 1.94, 2 at 1.96 and 1 at 1.97 Å) [GaN₄ tetrahedron, angles 104 to 113°]", "Ga2": "4 N (1 at 1.94, 1 at 1.96 and 2 at 1.98 Å) [GaN₄ tetrahedron, angles 107 to 114°]", "N1": "2 Ga at 1.94 Å (117° apart) and 2 In at 2.13 and 2.15 Å", "N2": "3 Ga (1 at 1.96 and 2 at 1.98 Å) and 1 In at 2.15 Å", "N3": "3 Ga (2 at 1.96 and 1 at 1.97 Å) and 1 In at 2.15 Å"}, "shortest_distances_of_other_pairs_Å": {"In–Ga": 3.25, "Ga–Ga": 3.25, "In–In": 3.32}, "lowest_mixture_of_other_formulas": [{"formula": "GaN", "space_group": "P6_3mc", "share_of_atoms": 0.667, "formation_energy_eV_per_atom": -0.653, "structure_is_from": "the Materials Project"}, {"formula": "InN", "space_group": "P6_3mc", "share_of_atoms": 0.333, "formation_energy_eV_per_atom": -0.1, "structure_is_from": "the Materials Project"}], "energy_above_that_mixture_meV_per_atom": 37}, "notes_on_the_results": {"notes": ["Through its 4 N, In shares corners with 2 In (In–N–In 102°) and 10 Ga. Through its 4 N, each Ga shares corners with 5 In and 7 Ga (Ga–N–Ga 112 to 117°).", "Another structure of this formula, one from the Materials Project in space group Cmc2_1, lies 25 meV per atom below the crystal. That structure has a formation energy of −0.457 eV per atom and 12.6 Å³ per atom, and is listed with 12 atoms in its primitive cell. On its own mesh of k-points, that structure's gap is 1.4 eV in r²SCAN.", "No moments survive from a start with parallel spins.", "The band gap is direct, at Γ."]}, "run_times": {"relaxation_and_ground_state": ["The learned potential PET-MAD, first guess at the structure, which DFT may not use (12 atoms): 13 s on 4 vCPUs (AMD EPYC).", "r²SCAN single point, 2 runs (12 atoms): 21 s (4×4×4 k-mesh, spin-polarised) and 25 s (294 k-points) on 4 vCPUs (AMD EPYC).", "r²SCAN relaxation (12 atoms, 4×4×4 k-mesh, 4 steps): 14 s on 4 vCPUs (AMD EPYC).", "r²SCAN single point with band energies (12 atoms, 4×4×4 k-mesh, bands at 129 k-points): 11 s on 16 vCPUs (AMD EPYC).", "r²SCAN single point with band energies (12 atoms, 4×4×4 k-mesh, bands at 5 k-points): 9 s on 4 vCPUs (AMD EPYC).", "Together these used 8.4 vCPU-minutes."]}}